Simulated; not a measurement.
{"formula": "Dy2O3", "space_group": "Ia-3", "property": "point defect", "of": {"defect": "C on Dy's site", "site": ["Dy", "24d", 0.2825, 0, 0.25]}, "method": {"name": "r²SCAN supercell at one k-point, searched from several starting structures in PBEsol, relaxed in VASP, given its energies by single points in our DFT code, corrected for its size, and set against HSE06's band edges, with VASP's changes of energy in a larger supercell of 160 atoms", "program": "VASP 6.6.1 for the supercells' structures, with our DFT code for their energies, our DFT code for the band edges and the permittivity, and pydefect 0.10.1 for the correction", "known_error": "This sort of defect wasn't checked systematically, but donors' levels deeper than 0.1 eV were 0.4 eV from measured ones on average, and anion vacancies' 0.6 eV; formation energies were 0.5 eV off for Schottky and Frenkel pairs, nearly all in halides, and a like calculation of neutral oxygen vacancies was 0.8 eV off; those tests had no larger supercell. All those tests but the oxygen vacancies' had VASP's energies for the supercells, and not our DFT code's. The cells weren't relaxed again in our DFT code, which would usually change the energies only slightly. A capture's relaxation and emission peak are more sensitive to that."}, "notes": ["Aligned by the mean electrostatic potential, HSE06's valence-band top lies 0.71 eV below r²SCAN's, and its conduction-band bottom 0.25 eV above r²SCAN's, whose gap is 4.52 eV with the supercell's settings. The 4f electrons of Dy are held in the core, so any band edge, level or trapping that they would bring is left out. Unless it is said below, a deep level stays put while those edges move, so its depth changes by that edge's shift.", "O₂ is taken as no richer than at 1000 K and 1 bar, and all else is at 0 K.", "The remaining notes are on the crystal's structure and ground state.", "Dy is calculated as trivalent, with its 4f electrons held in the core, so their moment and levels are left out. Its PAW file is pslibrary's, regenerated with an added f projector that was set by agreement with VASP.", "The gap in r²SCAN is usually too narrow, but the 4f levels that are left out, above all Pr's and Tb's, can really lie inside a wide gap, and make the real one narrower still."], "caution": "The crystal's structure or ground state is in some doubt; see the notes after the results.", "values": {"host_band_gap_eV": 5.48, "stable_charges": [1, -1, -3], "further_charges_may_be_stable": true, "transition_levels": [{"charges": "+1/-1", "above_valence_band_eV": 3.54, "below_conduction_band_eV": 1.94}, {"charges": "-1/-3", "above_valence_band_eV": 5.02, "below_conduction_band_eV": 0.46}], "formation_energy_with_fermi_level_at_valence_band_top_eV": {"+1": 0.58, "0": 4.91, "-1": 7.67, "-2": 12.69, "-3": 17.7}, "formation_energy_with_fermi_level_in_mid_gap_eV": 3.33, "growth_for_these_energies": {"favours_the_defect": "most", "chemical_potentials_from_elements_at_0_K_eV": {"C": 0.0, "Dy": -5.9}, "in_equilibrium_with": ["elemental C", "solid Dy₂O₂(CO₃) from the Materials Project"]}, "capture_of_a_carrier": {"charge_before": -3, "captures": "hole", "zero_phonon_line_eV": 5.01, "relaxation_energy_eV": 1.38, "mean_phonon_energy_meV": 56, "huang_rhys_factor": 24.7, "classical_barrier_to_nonradiative_capture_eV": 2.39, "emission_peak_if_radiative_eV": 3.63, "emission_width_at_300_K_eV": 0.74}}, "structure": {"cell": {"a": 10.598}, "sites": [["Dy", "8a", 0, 0, 0], ["Dy", "24d", 0.2825, 0, 0.25], ["O", "48e", 0.0986, 0.141, 0.6295]], "relaxed_in": "r²SCAN", "starting_structure": "a calculated one from the Materials Project"}, "ground_state": {"method": "r²SCAN", "program": "our DFT code", "energy_above_hull_meV_per_atom": 0, "magnetic_order_without_4f_moments": "none"}, "notes_on_the_results": {"notes": ["Charges from +1 to −3 were calculated, in a supercell of 80 atoms whose images lie 10.6 Å apart. There, at one mean-value k-point, away from Γ, VASP relaxed 49 defect structures with PBEsol, and then, with r²SCAN, the best at each charge that the defect held. A relaxation stops, often at its first step in the second functional, once it is predicted to gain under 4 meV more in the first or 8 meV in the second, and that gain is counted. One that runs out of steps may have up to 50 meV left. The size correction (after Kumagai and Oba) uses a static permittivity of 12.8. Each of two sites of Dy had its own search through the charges. The numbers here are for the site Dy2, on which the defect costs least in r²SCAN, to within 0.05 eV, at a charge of −1.", "The formation energies and levels are from single points in our DFT code with r²SCAN, at the same k-point, on the structures that VASP relaxed: the perfect cell's and the defect's at charges of +1, 0, −1, −2 and −3. The elements' energies are our DFT code's too, as the chemical potentials are. The structures, the spins, the orbitals that decide which states count, the changes in the larger supercell and the relaxation that follows a capture are VASP's. So are r²SCAN's own gap and band edges above, and the energy by which the perfect crystal traps a carrier, which therefore compares only roughly with the energies here. Any other structure's energy is VASP's, plus the two codes' difference at the nearest of those charges. Our DFT code holds the 4f electrons of Dy in the core too, with an f projector that was set by agreement with VASP.", "With r²SCAN, VASP also relaxed the states that are stable or nearly so in a larger supercell, of 160 atoms whose images lie 15.0 Å apart, and corrected them likewise. That changed their energies by +0.06 eV at +1, +0.08 eV at 0, +0.03 eV at −1, +0.02 eV at −2 and 0.00 eV at −3. The results include those changes, while the structures, the relaxation that follows a capture and any other state's energy are the first cell's. Counting from the valence-band top, the first cell alone gave (+1/−1) at 3.56 eV; (−1/−2) at 5.03 eV; (−2/−3) at 5.03 eV.", "The level (+1/−1) takes more than one electron at once (negative U), and there the charge 0 lies 0.78 eV higher. The level (−1/−3) takes more than one electron at once, but there the charge −2 lies 0.00 eV higher, so near that a negative U isn't shown.", "At a charge of +1, it has 3 O at 1.29 to 1.32 Å, where Dy had 6 O at 2.25 to 2.33 Å (of which 3 O are now 3.34 to 3.60 Å away), and lies 1.2 Å off the site, and one O atom has moved 1.1 Å towards the defect's site. At a charge of −1, it has 2 O at 1.31 Å, where Dy had 6 O at 2.25 to 2.33 Å (of which 4 O are now 3.24 to 4.00 Å away), and lies 1.8 Å off the site. At a charge of −3, it has 2 O at 1.49 Å, where Dy had 6 O at 2.25 to 2.33 Å (of which 4 O are now 4.03 to 4.32 Å away), and lies 2.2 Å off the site.", "At a charge of −3 the defect can capture a hole from the valence-band top, which frees 5.01 eV. The atoms then move, and give 1.38 eV to phonons, so the emission peaks at 3.63 eV. Of that relaxation, 0.28 eV is the correction for the cell's size, mostly for the ions' polarisation beyond it. The motion and its forces are only those within the cell. By the forces that set off that motion, the phonons' mean energy is 56 meV, and so the Huang–Rhys factor is 25. That makes the band 0.66 eV wide at half its height in the cold, and 0.74 eV at 300 K. The two states' parabolas cross 2.4 eV up, which is the classical barrier to capture without light. Any error in HSE06's gap passes into these energies. This capture is at the level (−2/−3), 5.01 eV above the valence-band top and 0.47 eV below the conduction-band bottom. That isn't among the levels above, since the state at a charge of −2 misses being stable by 0.00 eV where it comes nearest. In that state, with one unpaired electron and 48% of the atoms' spin on one C, it has 2 O at 1.39 Å, where Dy had 6 O at 2.25 to 2.33 Å (of which 4 O are now 3.52 to 4.13 Å away), and lies 2.0 Å off the site. Stiff modes rule the phonons' mean energy, so the Huang–Rhys factor is a lower bound. The hole is taken from its band's edge, though by this method it first traps itself in this crystal, by 0.48 eV, which would lower the zero-phonon line by as much. In our tests in GaN, this method's emission peaks were 0.15 to 0.9 eV too low.", "The levels on the other site are only for information, and are from r²SCAN's energies in the first supercell, counted from HSE06's valence-band top. On Dy1 it costs 0.33 eV more in mid-gap, and has (+1/−1) at 3.84 eV; (−1/−3) at 4.78 eV.", "At a charge of −3 it has moved so far that it is really an interstitial beside a vacancy. Only the nearest neighbours are listed, so longer bonds may be left out. An element's sites are numbered in the order in which the structure lists them. HSE06 often makes so wide a gap too narrow, by a few tenths of an eV or, in the widest, by over 2 eV, so levels may lie further from one edge or both than is given, and one just inside the true gap may be missed. The edges' error also passes into the formation energies of charged states, and of those with a shallow or localised carrier.", "The functionals r²SCAN, HSE06 and DD-RSH-CAM agree that this defect can turn positive (a donor level) or negative (an acceptor level), but not on its charges: in r²SCAN and HSE06 it is stable at a charge of +1, −1 and −3; in DD-RSH-CAM at +1, −1, −2 and −3. A level counts here however deep it is, and needn't dope the crystal. Further charges may be stable in r²SCAN and HSE06. Of the levels that can be compared, (+1/−1) differs most: r²SCAN, HSE06 and DD-RSH-CAM put it 65%, 67% and 69% of the way up their gaps, and differ by 4% of the gap. These results aren't independent: each hybrid starts from r²SCAN's structures and spins and tries no other charge, and r²SCAN takes HSE06's band edges. The programs differ too, since r²SCAN's energies are our DFT code's and a hybrid's are VASP's, which can account for part of any disagreement. In r²SCAN, the two programs put this defect's levels up to 0.03 eV apart, or 0.5% of the gap.", "The remaining notes are on the crystal's structure and ground state.", "Only estimates put some other structures of this formula higher, so one may still be lower. They rest partly on a stored DFT result in VASP's r²SCAN+rVV10, shifted by a fit to the scale of our DFT code's r²SCAN, and partly on a structure that a learned potential relaxed, and DFT didn't."]}, "run_times": {"this_property": ["Our DFT code, r²SCAN single point (40 atoms, 3×3×3 k-mesh): 10 s on 4 vCPUs (AMD EPYC).", "Our DFT code, r²SCAN single point, 6 runs (80 atoms, 1 k-point): from 23 s (charged cell) to 49 s (spin-polarised) on 16 vCPUs (Intel Xeon), summing to 3.4 min.", "Our DFT code, HSE06 single point with band energies (40 atoms, 2×2×2 k-mesh, bands at 2 k-points): 2.6 min on 16 vCPUs (AMD EPYC).", "Our DFT code, r²SCAN single point with band energies (40 atoms, 32 k-points, bands at 4 k-points): 18 s on 4 vCPUs (AMD EPYC).", "Our DFT code, r²SCAN DFPT Γ-point phonons, permittivity and Born charges with their ground state (40 atoms, 3×3×3 k-mesh): 9.3 min on 16 vCPUs (AMD EPYC).", "pydefect, finite-size charge corrections, 58 runs: 1 to 5 s each on 4 vCPUs, summing to 2.2 min.", "Its runs, timed or not, include those on the perfect crystal, and any on an element, but not those behind its hull of competing phases."]}}